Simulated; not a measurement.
{"formula": "Sc4Zr3O12", "space_group": "P1", "property": "second-order optical susceptibility", "method": {"name": "r²SCAN perturbation theory to third order, for the electrons at low frequency with the ions held", "program": "The DFT code, with our own scripts for the figures over directions", "known_error": "In our tests on 17 crystals with gaps over 1.5 eV in r²SCAN, a main entry was typically 15% from the one measured with infrared light and at worst 3 times it, in NaNO₂, and small entries were far rougher."}, "notes": ["The response has local fields but no excitons, and keeps r²SCAN's own gap, which is about 4.6 eV on its k-mesh, though a mesh can miss the band edges.", "d is half of χ⁽²⁾, in Voigt's notation with x along a and y in the plane of a and b. Symmetry, and Kleinman's at low frequency, gives the entries that aren't listed, and all change sign in the inverted crystal.", "A powder's d is Kurtz and Perry's root mean square over orientations, which ignores phase matching. The largest d is a size, without its sign.", "Miller's ratio is the powder's d over the cube of the mean linear susceptibility.", "The remaining notes are on the crystal's structure and ground state.", "The gap in r²SCAN is typically 20 to 30% too narrow, by our tests."], "values": {"powder_d_pm_per_V": 0.31, "largest_d_with_pump_and_harmonic_polarised_alike_pm_per_V": 0.45, "light_polarised_for_that_d": "at θ = 89° from z and φ = −86° from x", "d_pm_per_V": {"d22": -0.44, "d23": 0.37, "d11": -0.27, "d16": 0.09, "d31": 0.09, "d13": -0.06, "d12": 0.05, "d33": -0.04, "d14": 0.04, "d32": 0.02}, "refractive_indices_for_light_polarised": {"at θ = 47° from z and φ = 45° from x": 2.123, "at θ = 55° from z and φ = −86° from x": 2.157, "at θ = 63° from z and φ = 163° from x": 2.16}, "miller_ratio_pm_per_V": 0.007}, "structure": {"cell": {"a": 6.148, "b": 6.172, "c": 12.327, "alpha": 99.58, "beta": 99.46, "gamma": 99.53}, "sites": [["Sc", "1a", 0, 0, 0], ["Sc", "1a", -0.0036, 1.0004, 0.4964], ["Sc", "1a", 0.2786, 0.214, 0.3143], ["Sc", "1a", 0.4565, 0.7519, 0.9606], ["Sc", "1a", 0.5304, 0.2878, 0.0876], ["Sc", "1a", 0.5275, 0.2788, 0.5841], ["Sc", "1a", 0.7449, 0.9214, 0.7268], ["Sc", "1a", 0.816, 0.4629, 0.3524], ["Zr", "1a", 0.1322, 0.5998, 0.6533], ["Zr", "1a", 0.1349, 0.6007, 0.1558], ["Zr", "1a", 0.2754, 0.2128, 0.8136], ["Zr", "1a", 0.4465, 0.7428, 0.4632], ["Zr", "1a", 0.7478, 0.9195, 0.2256], ["Zr", "1a", 0.8236, 0.4719, 0.8517], ["O", "1a", 0.0364, 0.6647, 0.9961], ["O", "1a", 0.0547, 0.667, 0.4943], ["O", "1a", 0.0765, 0.9292, 0.2027], ["O", "1a", 0.08, 0.9204, 0.7092], ["O", "1a", 0.1988, 0.286, 0.1084], ["O", "1a", 0.1977, 0.2773, 0.617], ["O", "1a", 0.2158, 0.5406, 0.8192], ["O", "1a", 0.2352, 0.5471, 0.3163], ["O", "1a", 0.3167, 0.0249, 0.4445], ["O", "1a", 0.3166, 0.0271, 0.9418], ["O", "1a", 0.4545, 0.7101, 0.1262], ["O", "1a", 0.4558, 0.7009, 0.6283], ["O", "1a", 0.5606, 0.1808, 0.2462], ["O", "1a", 0.5592, 0.1841, 0.7476], ["O", "1a", 0.559, 0.4283, 0.4488], ["O", "1a", 0.5593, 0.4272, 0.9443], ["O", "1a", 0.707, 0.7851, 0.3674], ["O", "1a", 0.7129, 0.7837, 0.8648], ["O", "1a", 0.7196, 0.0301, 0.0673], ["O", "1a", 0.7156, 0.0203, 0.5669], ["O", "1a", 0.811, 0.5082, 0.6855], ["O", "1a", 0.81, 0.5276, 0.1884], ["O", "1a", 0.9563, 0.1883, 0.8686], ["O", "1a", 0.957, 0.1844, 0.3671]], "relaxed_in": "r²SCAN", "starting_structure": "a calculated one from the Materials Project"}, "ground_state": {"method": "r²SCAN", "program": "dft", "energy_above_hull_meV_per_atom": 20, "magnetic_order": "none"}, "run_times": {"this_property": ["r²SCAN DFPT Raman tensors and χ⁽²⁾ with their ground state (38 atoms, 18 k-points, further k-points of its own for the field's response): 5.5 min on 16 vCPUs (Intel Xeon)."]}}